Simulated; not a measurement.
{"material": "amorphous SiO₂/largely crystalline HfO₂ with an oxide layer of 75% Ho and 25% Nb", "family": "dipole layers between amorphous silica and largely crystalline hafnia", "design": {"dopant": "Nb", "codopant": "Ho", "share": 75}, "added_cations_1e14_per_cm2": {"Ho": 5.44, "Nb": 1.81}, "method": "Learned potentials made this structure. NEP89 quenched the two films, and PET-MAD relaxed them, and then, with every mass set to 25 u, melted the middle of the stack at 5000 K, held it at 3200 K for 4.5 ps, cooled it to 1400 K in 9 ps and then to 100 K, and relaxed it. r²SCAN in our DFT code at 500 eV (PAW, Γ point, dipole correction) then relaxed it for up to 12 steps, towards 0.12 eV/Å. Atoms tagged 0 stayed where the potentials put them, and those tagged 2 moved as one body. The undoped stacks' and crystalline oxides' values were calculated beforehand in our DFT code, with the same PAW files. A threshold shift is the vacuum step of a blank, which is the same stack with a layer of HfO₂, less this stack's. The learned potential is poor for open 4f shells, so it melted Y in place of Ho, and only the DFT relaxation tells the two apart. There Ho is trivalent, with its 4f electrons held in the core, so their levels are left out of the gap.", "check_against_measurements": "This method missed its check: for six elements, differences between mean shifts were 0.32 V off, where 0.25 was allowed and predicting no change gives 0.44. That supports a large change's direction, and not its size. The other quantities are unchecked. No measured shift was compared for Ho. No measured shift was compared for Nb.", "limits": "There is no silicon channel, gate metal or fixed charge, and the layer was put at the interface by hand. The potentials have no explicit long-range electrostatics. PET-MAD's energies favour large dipoles more than r²SCAN's do, so it probably exaggerates differences between layers. The slab's free faces can set its gap. The melt's height is fixed by an assumed volume for each oxide, which the added thickness mostly repeats.", "note": "This is one small glass. Its step scatters from glass to glass by 0.6 to 1.2 V, depending on the layer, so only the mean of many is a prediction. A state's shares are as our DFT code divides it among the atoms, and another division would give other shares.", "caution": "Some of these results are doubtful; see the notes after them.", "zero_of_the_shifts": "The blank only adds HfO₂ to HfO₂, which should shift nothing, yet its vacuum step lies 0.26 ± 0.05 V from that of the stack with no layer, for an unknown cause. So the zero of these shifts is unsure by about that much, and those from the blank were mostly more negative than the measured ones.", "threshold_shift_of_all_cells_V": {"mean": -0.393, "standard_error": 0.077, "cells": 127, "mean_from_the_stack_with_no_layer": -0.137}, "r2SCAN": {"vacuum_step_hafnia_less_silica_eV": -1.581, "slab_gap_eV": 3.624, "highest_filled_state_shares": {"O": 0.94, "Si": 0.02, "Hf": 0.01, "Ho": 0.03, "Nb": 0.0}, "lowest_empty_state_shares": {"O": 0.3, "Si": 0.0, "Hf": 0.05, "Ho": 0.01, "Nb": 0.64}, "threshold_shift_V": -0.045, "largest_force_left_eV_per_angstrom": 0.117, "dopants": {"Ho": {"effective_coordination_number": 5.6, "oxygen_bond_angstrom": 2.277, "share_of_its_oxygens_on_Si": 0.38, "share_of_its_oxygens_on_Hf": 0.5}, "Nb": {"effective_coordination_number": 4.24, "oxygen_bond_angstrom": 1.879, "share_of_its_oxygens_on_Si": 0.22, "share_of_its_oxygens_on_Hf": 0.56}}, "Si_O_Si_bridges": 42, "oxygens_on_one_Si": 12, "O_O_bonds": 0}, "structure_from_the_learned_potentials": {"cell_angstrom": [10.5, 10.5, 29.0], "elements": "O Si O O O O O O O O O O O Si Si Si O O Si Si O O O O Si Si O Si Si O Si O Si O O O O Si O Si Si O O O Si O O O O O Si O O O O O O O Si O Si O Si O O Si Si Si Si O O O O Hf O O O Hf O O O Hf O O Hf O O Hf Hf O O Hf O O O O Hf O O O O Hf Hf O Hf O Hf Hf O Hf O O O Hf O O Hf O O Hf O O O Hf Hf O Hf O O O O Hf Hf O O Hf O O O O O Hf O O O Ho O Ho O O O O Ho Ho O Nb O O O O Ho Nb O O Ho O", "tags": "1001100011101111001100100000111001101100011111010110100111100001110011001211212221112211222111111221212222212112122211212211211122122112211122211111111111111111111111", "positions_angstrom": [[4.341, 2.336, 14.08], [8.002, 7.991, 5.982], [7.133, 3.147, 7.353], [7.936, 6.566, 9.418], [1.009, 6.218, 10.342], [8.863, 3.274, 5.445], [6.727, 7.056, 5.595], [1.797, 2.548, 8.432], [8.097, 0.118, 11.356], [9.498, 7.039, 14.414], [2.936, 7.992, 9.737], [3.029, 1.208, 6.518], [0.263, 10.05, 11.745], [4.314, 0.301, 11.816], [0.348, 4.955, 11.148], [9.901, 7.114, 12.859], [7.755, 9.486, 5.32], [6.931, 1.698, 5.096], [4.712, 5.8, 11.704], [4.626, 0.825, 14.677], [6.109, 5.636, 7.728], [7.339, 0.576, 7.456], [10.366, 3.989, 9.914], [2.779, 5.827, 8.334], [5.842, 5.8, 6.141], [6.678, 1.872, 8.223], [9.803, 2.257, 7.901], [6.895, 0.259, 5.898], [4.304, 8.811, 9.389], [1.013, 7.502, 12.736], [9.546, 8.046, 15.713], [10.271, 7.116, 8.113], [10.006, 3.238, 6.582], [8.975, 8.273, 12.233], [4.847, 4.627, 12.792], [5.298, 10.439, 5.9], [5.894, 5.712, 10.586], [7.204, 1.488, 11.28], [10.113, 4.796, 7.028], [2.876, 5.554, 6.734], [8.895, 7.682, 8.772], [7.163, 1.992, 9.736], [7.777, 2.581, 12.297], [4.31, 10.301, 13.378], [9.296, 9.523, 11.252], [0.985, 1.63, 13.213], [8.03, 8.326, 7.567], [3.366, 5.545, 10.831], [1.516, 6.285, 6.149], [6.221, 0.845, 15.002], [1.148, 0.931, 11.757], [4.183, 9.732, 8.066], [9.075, 3.912, 18.216], [0.881, 2.665, 5.933], [4.234, 6.1, 6.01], [9.319, 8.881, 9.768], [2.782, 0.808, 11.495], [4.643, 9.67, 10.713], [2.498, 6.426, 9.786], [3.01, 3.944, 6.54], [10.464, 6.344, 6.689], [6.355, 4.455, 5.326], [4.367, 0.51, 7.104], [9.685, 5.683, 12.092], [0.468, 1.592, 10.424], [6.335, 6.391, 9.175], [2.219, 2.569, 6.852], [7.271, 3.165, 5.74], [0.333, 2.604, 9.184], [5.516, 7.786, 9.098], [9.401, 7.14, 5.683], [5.075, 1.674, 8.006], [7.407, 9.586, 19.922], [9.143, 9.743, 23.476], [0.471, 9.539, 20.064], [0.275, 1.602, 20.051], [5.643, 8.279, 22.082], [9.156, 5.331, 19.823], [2.143, 0.502, 21.896], [2.144, 3.028, 22.084], [7.394, 0.536, 23.852], [7.514, 8.092, 18.45], [0.378, 4.219, 19.992], [5.64, 9.137, 18.193], [7.392, 7.161, 22.372], [3.892, 5.787, 23.844], [3.851, 9.559, 19.916], [2.032, 5.661, 16.432], [2.144, 9.744, 23.477], [3.894, 8.595, 23.904], [9.141, 0.497, 21.893], [5.618, 0.158, 19.738], [7.337, 4.288, 20.084], [1.751, 4.138, 17.893], [3.764, 4.313, 16.27], [7.31, 6.874, 20.233], [7.378, 2.809, 18.67], [3.894, 0.537, 23.847], [2.144, 8.277, 22.085], [1.251, 4.165, 12.215], [5.644, 5.753, 21.891], [2.062, 5.274, 19.826], [3.893, 1.912, 22.377], [9.143, 3.022, 22.088], [5.644, 4.496, 23.473], [7.39, 3.347, 23.902], [3.892, 7.163, 22.374], [0.266, 2.702, 18.23], [7.392, 8.595, 23.899], [3.915, 8.068, 18.448], [3.869, 1.574, 20.163], [0.395, 3.344, 23.902], [0.365, 7.402, 16.541], [5.644, 9.746, 23.476], [9.145, 8.274, 22.084], [0.391, 5.785, 23.852], [9.171, 0.158, 19.797], [2.061, 6.646, 18.346], [9.147, 5.746, 21.891], [2.165, 0.198, 19.776], [2.138, 5.751, 21.894], [3.894, 3.346, 23.902], [3.883, 4.362, 19.658], [0.376, 7.994, 18.645], [0.393, 7.157, 22.378], [9.942, 9.629, 15.416], [5.666, 5.462, 19.824], [9.29, 9.293, 18.256], [0.394, 8.594, 23.904], [7.393, 5.788, 23.844], [8.802, 1.368, 18.12], [2.143, 4.495, 23.475], [7.392, 1.909, 22.378], [0.428, 6.783, 20.291], [4.032, 6.905, 20.133], [0.394, 1.909, 22.376], [5.643, 3.029, 22.082], [2.476, 8.883, 14.762], [0.2, 1.821, 16.286], [7.416, 1.612, 20.289], [5.646, 0.503, 21.895], [9.144, 4.494, 23.476], [0.391, 0.534, 23.848], [1.146, 4.356, 15.197], [2.765, 6.1, 14.425], [10.219, 2.974, 14.39], [2.021, 1.393, 18.143], [1.595, 10.499, 16.179], [8.264, 2.521, 15.138], [4.356, 7.25, 12.455], [3.63, 0.685, 15.934], [8.047, 8.132, 16.386], [2.863, 3.905, 13.635], [8.284, 0.559, 16.036], [5.804, 1.501, 18.223], [2.728, 7.665, 13.491], [6.344, 5.095, 15.191], [2.126, 9.211, 18.046], [9.159, 6.75, 18.462], [5.599, 1.316, 11.702], [6.458, 3.101, 13.923], [5.28, 5.438, 16.576], [3.894, 6.873, 16.63], [5.854, 4.106, 17.931], [3.862, 2.695, 18.098], [5.915, 6.608, 18.113]]}, "structure_after_r2SCAN": {"cell_angstrom": [10.5, 10.5, 29.0], "elements": "O Si O O O O O O O O O O O Si Si Si O O Si Si O O O O Si Si O Si Si O Si O Si O O O O Si O Si Si O O O Si O O O O O Si O O O O O O O Si O Si O Si O O Si Si Si Si O O O O Hf O O O Hf O O O Hf O O Hf O O Hf Hf O O Hf O O O O Hf O O O O Hf Hf O Hf O Hf Hf O Hf O O O Hf O O Hf O O Hf O O O Hf Hf O Hf O O O O Hf Hf O O Hf O O O O O Hf O O O Ho O Ho O O O O Ho Ho O Nb O O O O Ho Nb O O Ho O", "tags": "1001100011101111001100100000111001101100011111010110100111100001110011001211212221112211222111111221212222212112122211212211211122122112211122211111111111111111111111", "positions_angstrom": [[4.136, 1.93, 14.006], [8.002, 7.991, 5.982], [7.133, 3.147, 7.353], [7.905, 6.601, 9.447], [0.966, 6.23, 10.249], [8.863, 3.274, 5.445], [6.727, 7.056, 5.595], [1.797, 2.548, 8.432], [8.182, 0.048, 11.374], [9.161, 6.568, 14.177], [2.895, 8.03, 9.723], [3.029, 1.208, 6.518], [0.342, 9.948, 11.715], [4.307, 0.175, 11.824], [0.326, 4.915, 10.984], [9.776, 6.899, 12.734], [7.755, 9.486, 5.32], [6.931, 1.698, 5.096], [4.644, 5.519, 11.692], [4.348, 0.438, 14.66], [6.109, 5.636, 7.728], [7.339, 0.576, 7.456], [10.313, 3.95, 9.786], [2.779, 5.827, 8.334], [5.842, 5.8, 6.141], [6.678, 1.872, 8.223], [9.803, 2.257, 7.901], [6.895, 0.259, 5.898], [4.297, 8.785, 9.366], [0.883, 7.274, 12.78], [9.168, 7.412, 15.57], [10.271, 7.116, 8.113], [10.006, 3.238, 6.582], [8.978, 8.2, 12.208], [4.635, 4.175, 12.576], [5.298, 10.439, 5.9], [5.855, 5.58, 10.578], [7.256, 1.38, 11.289], [10.113, 4.796, 7.028], [2.876, 5.554, 6.734], [8.895, 7.682, 8.772], [7.109, 1.916, 9.767], [7.853, 2.452, 12.326], [4.093, 9.987, 13.293], [9.36, 9.436, 11.243], [1.012, 1.582, 13.076], [8.03, 8.326, 7.567], [3.31, 5.574, 10.788], [1.516, 6.285, 6.149], [5.911, 0.349, 15.052], [1.193, 0.847, 11.643], [4.183, 9.732, 8.066], [8.579, 3.159, 18.025], [0.881, 2.665, 5.933], [4.234, 6.1, 6.01], [9.368, 8.874, 9.741], [2.831, 0.79, 11.399], [4.709, 9.631, 10.674], [2.468, 6.459, 9.756], [3.01, 3.944, 6.54], [10.464, 6.344, 6.689], [6.355, 4.455, 5.326], [4.367, 0.51, 7.104], [9.584, 5.572, 11.828], [0.449, 1.509, 10.358], [6.314, 6.338, 9.205], [2.219, 2.569, 6.852], [7.271, 3.165, 5.74], [0.333, 2.563, 9.15], [5.464, 7.713, 9.11], [9.401, 7.14, 5.683], [5.075, 1.674, 8.006], [6.946, 8.784, 19.702], [8.672, 8.878, 23.267], [0.021, 8.741, 19.905], [-0.184, 0.801, 19.861], [5.171, 7.415, 21.874], [8.656, 4.554, 19.605], [1.671, -0.362, 21.687], [1.672, 2.163, 21.875], [6.922, -0.328, 23.643], [7.065, 7.321, 18.224], [-0.099, 3.398, 19.772], [5.151, 8.35, 18.016], [6.92, 6.296, 22.163], [3.42, 4.922, 23.634], [3.368, 8.768, 19.771], [1.564, 5.042, 16.244], [1.672, 8.88, 23.268], [3.423, 7.73, 23.694], [8.67, -0.368, 21.684], [5.147, -0.647, 19.533], [6.835, 3.466, 19.879], [1.218, 3.455, 17.645], [3.269, 3.645, 16.048], [6.876, 6.038, 20.027], [6.888, 2.024, 18.463], [3.422, -0.328, 23.638], [1.672, 7.413, 21.876], [1.28, 4.099, 11.954], [5.172, 4.889, 21.682], [1.584, 4.472, 19.598], [3.421, 1.047, 22.168], [8.671, 2.158, 21.878], [5.172, 3.632, 23.264], [6.918, 2.482, 23.693], [3.42, 6.299, 22.165], [-0.208, 1.99, 18.061], [6.92, 7.73, 23.69], [3.424, 7.314, 18.312], [3.376, 0.774, 19.94], [-0.077, 2.479, 23.693], [-0.051, 6.672, 16.376], [5.172, 8.881, 23.267], [8.673, 7.409, 21.875], [-0.081, 4.92, 23.643], [8.706, -0.626, 19.594], [1.618, 5.94, 18.205], [8.675, 4.882, 21.682], [1.694, -0.559, 19.57], [1.666, 4.887, 21.684], [3.422, 2.482, 23.693], [3.4, 3.567, 19.371], [-0.08, 7.236, 18.491], [-0.079, 6.293, 22.168], [9.647, 8.983, 15.358], [5.182, 4.65, 19.617], [8.854, 8.522, 18.09], [-0.078, 7.729, 23.695], [6.921, 4.923, 23.635], [8.379, 0.626, 17.908], [1.671, 3.631, 23.266], [6.92, 1.045, 22.169], [-0.058, 5.95, 20.087], [3.579, 6.087, 19.956], [-0.078, 1.044, 22.167], [5.171, 2.164, 21.873], [2.439, 8.368, 14.854], [-0.252, 1.158, 16.0], [6.97, 0.791, 20.07], [5.174, -0.362, 21.686], [8.672, 3.63, 23.267], [-0.081, -0.33, 23.639], [0.682, 3.87, 14.925], [2.453, 5.574, 14.316], [9.8, 2.483, 14.178], [1.516, 0.679, 17.936], [1.252, 9.903, 16.053], [7.9, 2.047, 15.033], [4.354, 6.86, 12.657], [3.256, 0.358, 15.863], [7.663, 7.41, 16.202], [2.565, 3.426, 13.496], [8.049, 0.054, 15.802], [5.311, 0.732, 18.067], [2.628, 7.206, 13.518], [5.93, 4.529, 15.044], [1.669, 8.518, 17.857], [8.71, 5.986, 18.258], [5.684, 1.14, 11.875], [6.189, 2.691, 13.788], [4.808, 4.726, 16.404], [3.46, 6.176, 16.519], [5.381, 3.312, 17.672], [3.416, 1.894, 17.789], [5.496, 5.818, 17.94]]}, "notes_on_the_results": {"known_limit": "Where our DFT code holds a lanthanide's 4f shell in the core, it uses pslibrary's PAW files with an added f projector. That projector was set by agreement with VASP, so a repeat in VASP isn't wholly independent. "}, "run_times": ["melt and quench of 2 cells with the learned potential PET-MAD, 64 runs (166 atoms): 2,017 to 4,886 s each on 4 vCPUs (AMD EPYC, Intel Xeon).", "r²SCAN relaxation in our DFT code, 128 runs (166 atoms): 128 to 1,450 s each on 16 vCPUs (AMD EPYC, Intel Xeon).", "HSE06 single point in our DFT code, 4 runs (166 atoms): 413 to 630 s each on 16 vCPUs (AMD EPYC)."]}